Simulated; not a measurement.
{"step": "CCCC* → CCC* + C*", "face": "γ-TiAl(110)", "about": "Part of a survey of atoms and small clusters of C, B, Si and P, some with N or O, which a precursor or co-reactant might leave in the thermal atomic layer deposition of TiAl on itself. The slab was cut from the crystal at rev-vdW-DF2's lattice (a = 2.808, c = 4.064 Å), and is 8.4 Å thick, with its lowest 57% of atoms held and Al outermost. Its indices are those of the usual four-atom cell, whose a is √2 times that one. In rev-vdW-DF2 it had the lowest surface energy, by only 1 to 3%, of 8 endings of 5 low-index faces that aren't polar, each in its smallest cell, at chemical potentials midway between those of the film's equilibria with its two neighbouring solids. In rev-vdW-DF2's tests of this slab with Cl, CO and an adatom, a finer k-mesh than the energies' moved an energy of adsorption by up to 0.02 eV (1.3%), a wider cell (where the site was the same) by 0.02 eV (1.4%), and more held layers by 0.09 eV (6.0%), where the percentages are of those energies' mean size. The film is taken to be this form of the crystal, though it may grow in another, or be amorphous. The clean slab has no moment in rev-vdW-DF2, but r²SCAN+rVV10 has a magnetic state that is 5 meV an atom lower, which isn't used.", "method": "Plane-wave PAW DFT in our DFT code. rev-vdW-DF2 made the structures and vibrations, from starts that learned potentials proposed, and r²SCAN+rVV10, optB88-vdW and RPBE are single points on those structures. optB88-vdW is close kin to rev-vdW-DF2, so their agreement shows little, and RPBE has no dispersion, so it binds large fragments too weakly. A star marks what is adsorbed. Each fragment is alone in its cell on a clean face, where a film that grows is crowded and rough. Energies are electronic, with no zero-point energy unless they say so. The slab is Al48Ti36, with its lowest 48 atoms held, in a cell of 1.37 nm² by 22.5 Å, with a dipole correction. Its k-mesh is 2×2 shifted for structures and 3×3 for energies, which are extrapolated from a Gaussian smearing of 0.2 eV. Each energy had a search for lower electronic states. rev-vdW-DF2's also tested for a magnet, and the other methods have spin only where it found one. Wavenumbers are with the slab held still, so by the reduced mass the stretch of a bond to one of its atoms is too low, by up to about half where that atom is much the lighter. Reactants and products are each at their lowest found, and apart, from runs that aren't among those timed here. Atoms count as bonded within 1.22 times the sum of their covalent radii plus 0.1 Å, and hollows of different stacking aren't told apart.", "search": "The learned potential PET-MAD began 18 scans and 40 guesses with the bonds half made, and refined the lowest, which it also tried at 24 other places. Another learned potential climbed from 32 copies of the lowest tops. DFT tried 3 of the lowest paths, and a lower one may exist. Moves between sites and conformers are taken to be faster than the step. One calculator jumped between all these structures, which is the likely cause of any warning on its trajectory's energy.", "known_errors": ["Against 15 barriers of small molecules on Ru, Rh, Ir and NiAl, derived from measurements (three are those of functionals that match molecular beams, one of them RPBE), the mean absolute error was 0.41 eV (46% of the mean size) in rev-vdW-DF2, 0.50 (55%) in r²SCAN+rVV10, 0.35 (39%) in optB88-vdW and 0.16 (18%) in RPBE. On average rev-vdW-DF2 put the 7 from the gas 0.56 eV (77%) too low, the 5 splittings on the surface 0.29 eV (31%) too low and the 3 recombinations 0.28 eV (22%) too high. In rev-vdW-DF2, 29 differences between them of over 0.2 eV (0.87 on average) were 58% off, and 86% had the right sign. So rev-vdW-DF2 missed our pass mark (0.2 eV and 25%, with differences under 50% off and 85% right in sign). RPBE met it. Trends between faces are barely tested. No measured case had a halogen, a precursor or a large ligand, or was on Mo or a silicide.", "No measured case had B, Si, P, a bare cluster or a C–C scission, and the error in an energy of formation grows with each atom.", "A random 162 steps were searched again on PET-MAD alone, about three times as hard and from another seed. In rev-vdW-DF2 its top was over 0.1 eV lower (about 14% of a typical barrier) in 24, and that much higher in 11. Only 10 of the lower ones were converged saddles that lead to the products, and those were at most 0.5 eV lower.", "As a test of the program alone, VASP made r²SCAN+rVV10 single points on the same structures for 1099 steps of smaller fragments without spin. Its barriers differed from our DFT code's by a mean 0.004 eV (0.6% of their mean size), and by at most 0.03."], "outcome": "The top is a saddle that was converged on DFT's forces, with a negative curvature along its mode. DFT relaxations from its two sides gave the structures before and after it. Those could stop at 0.05 eV/Å, so either may be a shelf and no true minimum.", "top_above_the_reactants_eV": {"rev-vdW-DF2": 0.93, "r²SCAN+rVV10": 1.04, "optB88-vdW": 0.89, "RPBE": 1.01, "range": "0.15 eV, 16% of their mean size (0.15 eV without RPBE)"}, "reaction_energy_eV": {"rev-vdW-DF2": -0.66, "r²SCAN+rVV10": -0.84, "optB88-vdW": -0.64, "RPBE": -0.59, "range": "0.25 eV, 37% of their mean size (0.20 eV without RPBE)", "signs": "agree"}, "rates": {"about": "By transition-state theory, at kT/h over the highest in free energy of the top and the two sides, with no tunnelling, diffusion or count of equivalent paths. Where two fragments meet, a constant is per site, and is to be multiplied by both coverages. The adsorbate's atoms vibrate harmonically on a rigid slab, with imaginary modes and those under 50 cm⁻¹ raised to that, which understates the entropy of what is loosely bound.", "°C": [200, 300, 400], "forward": {"rev-vdW-DF2_zero_point_change_to_the_top_eV": -0.07, "rev-vdW-DF2_prefactor_over_the_top_at_300_°C_per_s": "9.5e+12", "log10_rate_constant_per_s": {"rev-vdW-DF2": [3.7, 5.4, 6.6], "r²SCAN+rVV10": [2.5, 4.4, 5.7], "optB88-vdW": [4.1, 5.7, 6.9], "RPBE": [2.9, 4.7, 6.0], "range": [1.6, 1.3, 1.2], "range_without_RPBE": [1.6, 1.3, 1.2]}}, "backward": {"rev-vdW-DF2_zero_point_change_to_the_top_eV": -0.03, "rev-vdW-DF2_prefactor_over_the_top_at_300_°C_per_s": "8.1e+12", "log10_rate_constant_per_s": {"rev-vdW-DF2": [-3.8, -0.8, 1.2], "r²SCAN+rVV10": [-6.9, -3.4, -1.0], "optB88-vdW": [-3.2, -0.4, 1.6], "RPBE": [-3.9, -0.9, 1.2], "range": [3.7, 3.0, 2.6], "range_without_RPBE": [3.7, 3.0, 2.6]}}}, "in_rev-vdW-DF2": {"apart": {"CCCC*": "C to 2 Al and 2 Ti (×2); C to 1 Al and 1 Ti (×2)", "C*": "C to 2 Al and 2 Ti", "CCC*": "C to 2 Al and 2 Ti (×2); C to 2 Al and 1 Ti"}, "along_the_path": {"before": {"eV_against_the_top_on_the_structures_mesh": -0.23, "parting_C1–C2_Å": 1.53, "bonded": "C to 2 Al and 4 Ti; C to 2 Al and 2 Ti (×2); C to 1 Al and 2 Ti"}, "top": {"eV_against_the_top_on_the_structures_mesh": 0.0, "parting_C1–C2_Å": 1.97, "bonded": "C to 2 Al and 4 Ti; C to 2 Al and 2 Ti (×2); C to 1 Al and 2 Ti"}, "after": {"eV_against_the_top_on_the_structures_mesh": -0.29, "parting_C1–C2_Å": 2.55, "bonded": "C to 2 Al and 4 Ti; C to 2 Al and 2 Ti (×2); C to 1 Al and 2 Ti"}}, "at_the_top": {"bonds_to_the_slab_Å": {"C1–Al(s)": [2.01, 2.08], "C1–Ti(s)": [2.17, 2.18, 2.2, 2.22], "C2–Al(s)": [2.0, 2.06], "C2–Ti(s)": [2.33, 2.34], "C3–Al(s)": [2.03], "C3–Ti(s)": [2.14, 2.58], "C4–Al(s)": [1.95, 2.2], "C4–Ti(s)": [2.13, 2.58]}, "own_bonds_Å": {"C2–C3": 1.45, "C3–C4": 1.4}, "bader_charge_e": -5.63, "bader_charges_e": {"C1": -2.1, "C2": -1.21, "C3": -0.79, "C4": -1.53}, "work_function_eV": {"clean": 4.29, "with_it": 4.22}, "d_band_centre_of_the_bonded_atoms_when_clean_eV": 1.13, "largest_move_of_a_slab_atom_Å": 1.25, "wavenumbers_cm-1": "145i 300 357 377 417 446 485 560 594 631 943 1298", "structure_Å": "C1 0.00 0.00 -0.96; C2 -0.13 1.38 0.44; C3 -1.28 2.25 0.57; C4 -2.66 2.09 0.38; Al(s) 0.07 0.10 -2.96; Ti(s) 1.78 -1.27 -1.31; Ti(s) -1.72 -1.27 -1.35; Ti(s) 1.64 1.47 -1.09; Ti(s) -1.62 1.38 -1.35; Al(s) 0.56 -0.41 1.00; Al(s) 0.40 3.37 0.32; Ti(s) -1.95 4.10 -1.09; Al(s) -3.85 0.29 -0.02; Al(s) -4.38 2.99 0.21"}}, "notes_on_the_results": {"doubts": ["The top moves an atom of the slab by 1.25 Å, so it doesn't simply lie on the face as that was cut."]}, "run_times": ["a search for a fragment's poses with the learned potential PET-MAD (88 atoms): 487 s on 16 vCPUs (Intel Xeon).", "a search for a step's saddles with the learned potential PET-MAD (88 atoms): 1,002 s on 16 vCPUs (AMD EPYC).", "rev-vdW-DF2 search for a saddle and its ends in our DFT code, with the learned potential PET-MAD choosing the steps, 2 runs (88 atoms): 287 to 508 s each on 16 vCPUs (AMD EPYC, Intel Xeon).", "rev-vdW-DF2 relaxation of a slab in our DFT code (84 atoms): 24 s on 16 vCPUs (AMD EPYC).", "rev-vdW-DF2 single point on a slab in our DFT code, with a search for lower electronic states, 3 runs (84 to 88 atoms): 16 to 373 s each on 16 vCPUs (AMD EPYC).", "r²SCAN+rVV10 single point on a slab in our DFT code, with a search for lower electronic states, 2 runs (84 to 88 atoms): 80 to 109 s each on 16 vCPUs (AMD EPYC).", "optB88-vdW single point on a slab in our DFT code, with a search for lower electronic states, 2 runs (84 to 88 atoms): 35 to 52 s each on 16 vCPUs (AMD EPYC).", "RPBE single point on a slab in our DFT code, with a search for lower electronic states, 2 runs (84 to 88 atoms): 23 to 29 s each on 16 vCPUs (AMD EPYC).", "searches for saddles and their ends with a learned potential, and not DFT (88 atoms): 7 s on one shared H100.", "rev-vdW-DF2 force constants of an adsorbate by finite differences in our DFT code (88 atoms): 409 s on 16 vCPUs (AMD EPYC)."]}